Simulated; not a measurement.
{"property": "capture of carriers at a defect's level", "host": "β-Ga₂O₃", "formula": "Ga2O3", "space_group": "C2/m", "defect": "C on a site of O next to Mg on a site of Ga", "symbol": "C_O–Mg_Ga", "level": "(+2/+1)", "lies_on": "site 1 of O's 3 kinds (3 Ga at a mean 1.91 Å in the crystal) and site 2 of Ga's 2 kinds (6 O at a mean 2.00 Å in the crystal)", "method": "Every value is calculated by DFT, and not measured, in our plane-wave PAW DFT code. Each is under its method's name: the screened hybrid HSE06; DD-r²SCAN, which is r²SCAN with a share of 1/ε∞ = 0.265 of unscreened exact exchange; the middle-range hybrid HISS; or plain r²SCAN, whose gap is too narrow. The cell has 170 sites, on r²SCAN's lattice, with one mean-value k-point and smooth cutoffs centred on 510 eV (HSE06 and HISS) and 540 eV (DD-r²SCAN and r²SCAN). Each charge's start came from a search of many sites, shapes and spins in r²SCAN and HSE06, on an earlier build. HSE06 relaxed those starts. To find two states that a downhill path joins, one charge's structure is then given the other charge and relaxed. Each method relaxed both states at those spins, and followed each along the line through the minima, with closed shells kept unpolarised. Lower electronic states were searched for at both minima's structures, and not at the other points. The points take a looser SCF tolerance than the default, which moved a test's energy by under 0.2 meV. Where the carrier leaves its orbital on the defect, the difference of the two curves is extended as a straight line. Levels have Kumagai and Oba's correction (Phys. Rev. B 89, 195205), and count from that method's own band edges. The ions beyond the cell are added, as a second vibration that a point charge displaces, to the relaxation energies, Huang–Rhys factors, light, barriers and cross-sections. Cross-sections follow Alkauskas, Yan and Van de Walle (Phys. Rev. B 90, 075202), on each method's anharmonic curves. All take HSE06's electron–phonon coupling with the bands within 26 meV of the edge, uncorrected for the cell's charge, and a point charge's Sommerfeld factor at HSE06's harmonic mean mass. That analysis is by our own code. There is no spin–orbit coupling, dispersion term, vibrational entropy or narrowing of the gap by vibrations.", "lab_check": {"result": "This kind missed most of the marks that were set before it was compared with measurements. Only its levels passed. The figures are HSE06's, mostly for Si, Ge and GaN, and no gate oxide or silicon nitride was checked.", "levels": "Passed in HSE06 and DD-r²SCAN, and missed in the other two. 55 of 57 were found, and missed by 0.13 eV on average (10% of the gap), and by up to 0.67. DD-r²SCAN's missed by 0.13, HISS's by 0.18 and r²SCAN's by 0.28. Differences within a host missed by 0.14 eV, which is 90% of their mean size, though those over 0.2 eV had the right sign in 93% of pairs. The only three in oxides (Ga₂O₃ and ZnO) were all about 0.4 eV too shallow (34 to 71% of their depth). HSE06's gaps of GaN and AlN are 8% too narrow, and the other hybrids' 5 to 16% too wide. Oxides' gaps may be further off.", "relaxation_energies": "Missed. 20 were too large by 0.17 eV on average (53% of the measured mean), as an offset and not a factor, and the other hybrids' were larger still. In GaN about 0.07 eV of that comes from how the measured ones are defined. Changes within a host were good to 28%, and those over 0.1 eV had the right sign in 96% of pairs. Ten phonon energies were 37% too low, largely as they leave out the ions beyond the cell.", "light": "Missed. All 16 energies were too low, by 0.45 eV on average (17%; DD-r²SCAN's missed by 12% and HISS's by 11%) and by up to 1.3 in ZnO, though changes over 0.2 eV within a host all had the right sign. Ten widths in GaN were within 11% on average, but their order was unreliable.", "cross_sections": "Missed badly. 30 of 44 got a value. The 16 that release under three times their relaxation energy were off by a median factor of 10, and by up to 10⁵. The other 14 were off by a median factor of about 6,000, and by up to 10¹⁰ or more, nearly all too low, as were all 7 at attractive centres.", "barriers": "Missed. The cross-sections' own had a value for only 11, which missed by 0.02 eV on average, or as much as their size. Of the 16 classical barriers on the curves, 8 were under 0.1 eV, and the rest were 0.12 to 2.3 eV. So a high barrier or a small cross-section here doesn't show that the real capture is slow."}, "known_error": "A random sample, of 69 levels of 25 defects, was repeated in HSE06 in a cell about twice as large, at one k-point. In gaps over 2 eV the levels moved by 0.3% of the gap on average, the relaxation energies by 1.5% of their mean and the barriers by 5% of theirs. In narrower gaps those were 1.3%, 7% and 27%, the last mostly in a few cases. Cross-sections typically moved under twofold, but at worst by over 10⁵ (in Ge). By the later, fuller set of those repeats, about one in nine distances between the minima, and one in seven Huang–Rhys factors, moved by 10% or more. Searching 26 crossings in all coordinates changed their barriers by about 20% of their mean, and lowered 5 by over 0.1 eV. In a small cell, VASP's HSE06 repeated 172 sums of the two relaxation energies to 0.3% of their mean in the wider gaps, and to 0.5% in the narrower. In one more it ended in another electronic state, and was 55% higher. A barrier that rests on an extended curve is rough. Searching 61 defects again, with three times the random moves, found a lower state at 7 of their 183 stable charges (4%).", "definitions": "Q is the mass-weighted distance along the straight line from the higher charge's minimum (x = 0) to the lower's (x = 1). A charge's relaxation energy is its energy at the other's structure above its own minimum. Its phonon energy is from the cell's curvature along Q about that minimum, and its Huang–Rhys factor counts the phonons in its relaxation. A barrier on the curves is the least classical energy at which the two states meet, with the carrier at its band's edge. Tunnelling or a crossing off the line can make a real activation energy far lower, and a repulsive centre's field adds to it. Marcus's is (released − λ)²/4λ, for the mean relaxation energy λ, where the two are within twofold. A capture is inverted if it releases more than the final charge's relaxation energy. Light's energies are vertical ones, between the level and that band's edge. They're given where they lie in the gap and both charges keep the carrier on the defect, and don't show that it glows. A width is at half height, for a Gaussian. It takes one vibration along the line for all those in the cell, and so is narrower than they would give wherever soft and stiff ones both take part. A cross-section is for direct capture by many phonons alone, into one final structure, and is the coefficient over √(3kT/m), with the density-of-states mass. It leaves out capture through excited or hydrogen-like states, other vibrations, Auger capture and light, so a real one can be far larger. The carrier is taken to be in its band, though many oxides trap holes by themselves. A host's atom between the sites, with an empty site beside it, has sometimes just swung aside by about 1 Å, with its bonds whole. A small v is a vacancy.", "notes_with_values_in_HSE06_unless_they_name_another_method": ["In this host HSE06 traps a hole with no defect, about 0.24 eV from its band's edge. So a defect binds one only by as much as its level is deeper than that.", "Some of these results are doubtful; see the notes after them."], "band_gap_eV": {"HSE06": 4.21, "DD-r²SCAN": 5.54, "HISS": 5.39, "r²SCAN": 3.02}, "level_above_valence_band_eV": {"HSE06": 2.71, "DD-r²SCAN": 3.58, "HISS": 3.44, "r²SCAN": 1.86}, "distance_between_the_minima_u½Å": {"HSE06": 4.34, "DD-r²SCAN": 4.38, "HISS": 4.62, "r²SCAN": 4.28}, "longest_move_of_an_atom_Å": {"HSE06": 0.34, "DD-r²SCAN": 0.35, "HISS": 0.37, "r²SCAN": 0.33}, "part_of_each_relaxation_energy_from_ions_beyond_the_cell_eV": 0.3, "states": [{"charge": 2, "net_spin_μB": 1, "structure_in_HSE06": "One Mg lies on a 6-fold site of Ga, with 5 O at 1.95 to 2.11 Å. One C lies between the sites, with 2 O at 1.37 to 1.40 Å and 1 Ga at 2.01 Å. A 3-fold site of O is empty, 2.16 Å from the Mg and 1.53 Å from the C. Those two atoms are 3.64 Å apart. Of the host's other atoms, these have drawn apart: O–Ga from 1.94 to 2.58 Å and Ga–O from 1.94 to 2.95 Å.", "relaxation_energy_eV": {"HSE06": 1.55, "DD-r²SCAN": 1.71, "HISS": 1.75, "r²SCAN": 1.47}, "phonon_energy_meV": {"HSE06": 23, "DD-r²SCAN": 24, "HISS": 24, "r²SCAN": 23}, "Huang_Rhys_factor": {"HSE06": 58.0, "DD-r²SCAN": 61.0, "HISS": 64.0, "r²SCAN": 55.0}}, {"charge": 1, "net_spin_μB": 0, "structure_in_HSE06": "One Mg lies on a 6-fold site of Ga, with 5 O at 1.96 to 2.10 Å. One C lies between the sites, with 2 O at 1.44 to 1.48 Å and 2 Ga at 2.01 Å. A 3-fold site of O is empty, 2.17 Å from the Mg and 1.43 Å from the C. Those two atoms are 3.54 Å apart. Of the host's other atoms, these have drawn apart: O–Ga from 1.94 to 2.83 Å and Ga–O from 1.94 to 2.65 Å.", "relaxation_energy_eV": {"HSE06": 1.77, "DD-r²SCAN": 1.89, "HISS": 2.01, "r²SCAN": 1.59}, "phonon_energy_meV": {"HSE06": 35, "DD-r²SCAN": 36, "HISS": 36, "r²SCAN": 34}, "Huang_Rhys_factor": {"HSE06": 46.0, "DD-r²SCAN": 48.0, "HISS": 51.0, "r²SCAN": 42.0}}], "electron_capture": {"reaction": "C_O–Mg_Ga(+2) + e⁻ → C_O–Mg_Ga(+1)", "centre": "attractive", "energy_released_eV": {"HSE06": 1.5, "DD-r²SCAN": 1.96, "HISS": 1.95, "r²SCAN": 1.16}, "barrier_on_the_curves_eV": {"HSE06": 0.02, "DD-r²SCAN": 0.0, "HISS": 0.0, "r²SCAN": 0.05}, "Marcus's_barrier_eV": {"HSE06": 0.0, "DD-r²SCAN": 0.0, "HISS": 0.0, "r²SCAN": 0.02}, "emitted_light_eV": {"DD-r²SCAN": 0.07}, "absorbed_light_that_frees_the_carrier_eV": {"HSE06": 3.05, "DD-r²SCAN": 3.67, "HISS": 3.69, "r²SCAN": 2.63}, "doubts_on_the_cross_section": "A value over 1.6e-13 cm² passes what s-wave scattering allows at 300 K, so it only shows that the capture is very fast.", "direct_multiphonon_cross_section_at_300_K_cm²": {"HSE06": 1.6e-13, "DD-r²SCAN": 3.3e-13, "HISS": 3.5e-13, "r²SCAN": 5e-14}, "its_range_among_the_hybrids_in_decades": 0.3, "in_HSE06": {"coupling_eV_per_u½Å": 0.031, "coupling_taken_at": "C_O–Mg_Ga(+1)", "Sommerfeld_factor_at_300_K": 15.0, "coefficient_at_300_K_cm³_per_s": 3.7e-06, "cross_section_cm²": {"150 K": 3.4e-13, "450 K": 1e-13}, "its_activation_energy_near_300_K_eV": -0.03}}, "hole_capture": {"reaction": "C_O–Mg_Ga(+1) + h⁺ → C_O–Mg_Ga(+2)", "centre": "repulsive", "energy_released_eV": {"HSE06": 2.71, "DD-r²SCAN": 3.58, "HISS": 3.44, "r²SCAN": 1.86}, "barrier_on_the_curves_eV": {"r²SCAN": 0.04}, "Marcus's_barrier_eV": {"HSE06": 0.16, "DD-r²SCAN": 0.44, "HISS": 0.33, "r²SCAN": 0.02}, "emitted_light_eV": {"HSE06": 1.16, "DD-r²SCAN": 1.87, "HISS": 1.7, "r²SCAN": 0.4}, "its_width_at_0_K_eV": {"HSE06": 0.53, "DD-r²SCAN": 0.55, "HISS": 0.55}, "absorbed_light_that_frees_the_carrier_eV": {"DD-r²SCAN": 5.47}, "doubts_on_the_cross_section": "A point charge overstates the repulsion of so heavy or weakly screened a carrier.", "direct_multiphonon_cross_section_at_300_K_cm²": {"HSE06": 9.3e-24, "DD-r²SCAN": "under 1e-24", "HISS": "under 1e-24", "r²SCAN": 1.1e-20}, "in_HSE06": {"coupling_eV_per_u½Å": 0.0054, "coupling_taken_at": "C_O–Mg_Ga(+2)", "Sommerfeld_factor_at_300_K": 1.4e-05, "coefficient_at_300_K_cm³_per_s": 5.6e-17, "cross_section_cm²": {"150 K": "under 1e-24", "450 K": 1.7e-22}, "its_activation_energy_near_300_K_eV": 0.18}}, "agreement_between_methods": {"the_level_lies": {"in the gap's upper half": "HSE06, DD-r²SCAN, HISS and r²SCAN"}, "the_lower_barrier_on_the_curves_is": {"the electron's": "HSE06, DD-r²SCAN and HISS", "neither, within 0.05 eV or both too high": "r²SCAN"}, "the_electron's_capture_is": {"not inverted": "HSE06, HISS and r²SCAN", "inverted": "DD-r²SCAN"}, "the_hole's_capture_is": {"inverted": "HSE06, DD-r²SCAN, HISS and r²SCAN"}, "range_of_λ_among_the_hybrids_as_percent_of_its_mean": 12}, "atoms_in_HSE06": {"orbital_that_takes_the_carrier": "By Löwdin's projections at x = 0.5 and one k-point, which can make like atoms differ, it has 47% on C1 (mostly p), 11% on O2 (mostly p), 11% on Ga2 (mostly p) and 6% on O1 (mostly p), and 1% on the half of the atoms that is furthest from the defect.", "bonds_and_near_distances_that_change_most_Å_from_+2_to_+1": ["Ga2–C1 2.486 → 2.005", "Ga2–O2 2.046 → 2.266", "Ga3–O2 1.949 → 1.828", "Ga4–O8 2.052 → 1.952", "Ga2–O8 2.011 → 2.097", "O9–Ga2 1.891 → 1.977"], "columns": "atom | place at x = 0, in Å from the defect's middle | move to x = 1, in Å | moments at x = 0 and 1, in μB | Bader charges likewise", "nearest_atoms": ["Mg1 | -0.51 -1.50 1.11 | 0.00 0.01 0.03 | 0.01 0.00 | 1.75 1.75", "C1 | 0.62 1.33 -0.89 | -0.22 0.10 0.24 | 0.52 0.00 | 0.60 0.15", "O1 | 1.95 1.44 -1.16 | -0.15 -0.07 0.19 | 0.10 0.00 | -1.28 -1.25", "O2 | 0.09 2.57 -0.50 | -0.05 0.30 -0.14 | 0.12 0.00 | -1.26 -1.21", "O3 | -2.37 -1.32 0.57 | -0.01 0.00 0.02 | 0.00 0.00 | -1.40 -1.40", "Ga1 | -0.54 0.25 -2.13 | -0.03 0.10 0.08 | 0.04 0.00 | 1.83 1.75", "O4 | -0.61 -2.98 2.43 | 0.00 0.00 0.01 | 0.00 0.00 | -1.40 -1.40", "O5 | -0.06 -2.92 -0.22 | -0.01 0.01 0.01 | 0.00 0.00 | -1.40 -1.41", "O6 | 1.44 -1.29 1.65 | 0.01 -0.01 0.03 | 0.00 0.00 | -1.41 -1.41", "O7 | -0.64 0.21 2.35 | 0.03 -0.04 0.07 | 0.01 0.00 | -1.39 -1.40", "Ga2 | -0.57 1.75 1.25 | 0.11 -0.17 -0.10 | 0.05 0.00 | 2.00 1.84", "Ga3 | -0.67 3.17 -2.19 | -0.03 0.06 -0.09 | 0.03 0.00 | 1.98 1.97", "O8 | 1.39 1.71 1.70 | 0.12 0.00 0.15 | 0.02 0.00 | -1.34 -1.35", "O9 | -0.67 3.29 2.34 | 0.04 -0.09 -0.07 | 0.00 0.00 | -1.34 -1.34", "Ga4 | 1.30 3.23 3.09 | 0.00 -0.03 0.02 | 0.00 0.00 | 2.05 2.05"]}, "curves_in_HSE06": {"columns": "x | Q in u½Å | the cell's energy in eV above its own minimum, of C_O–Mg_Ga(+2) | of C_O–Mg_Ga(+1). Brackets mark a point that the curve leaves out, as one charge's electrons are changing their state there or before it, and a dash one that wasn't obtained.", "points": ["-1.25 | -5.40 | 2.613 | (4.769)", "-0.95 | -4.13 | 1.424 | (3.569)", "-0.67 | -2.89 | 0.639 | (2.729)", "-0.35 | -1.53 | 0.162 | (2.089)", "0.00 | 0.00 | 0.000 | 1.476", "0.25 | 1.08 | 0.070 | 0.995", "0.50 | 2.17 | 0.283 | 0.520", "0.75 | 3.25 | 0.663 | 0.150", "1.00 | 4.34 | 1.257 | 0.000", "1.25 | 5.42 | 2.126 | 0.191", "1.43 | 6.22 | 2.993 | 0.626", "1.63 | 7.07 | 4.166 | 1.426", "1.82 | 7.91 | (5.605) | 2.629"]}, "host_crystal": {"primitive_cell_Å": ["0.0000 3.0398 0.0000", "-1.3888 0.0000 5.6410", "6.1283 -1.5199 0.0022"], "supercell_matrix": [[-2, -2, -1], [-4, 1, 0], [1, -1, -2]], "nearest_image_Å": 12.6, "means_over_directions_in_r²SCAN": {"optical_permittivity": 3.78, "static_permittivity": 11.0, "mean_longitudinal_optical_phonon_meV": 80}, "masses_of_one_band_and_valley_in_HSE06": {"electron": {"density_of_states": 0.27, "harmonic_mean": 0.27}, "hole": {"density_of_states": 3.7, "harmonic_mean": 3.6}}}, "notes_on_the_results": {"notes_with_values_in_HSE06_unless_they_name_another_method": ["In C_O–Mg_Ga(+2), C has left its site.", "This C_O–Mg_Ga(+1) lies 0.25 eV above the lowest that was found at that charge, and so is metastable. The level between the two charges' lowest states is at 2.46 eV from the valence band's edge.", "In C_O–Mg_Ga(+1), C has left its site.", "At the other charge's structure C_O–Mg_Ga(+1) has a lower electronic state than the one whose values are given: by 0.08 eV in r²SCAN (net spin 0 μB)."]}, "run_times": ["HSE06 relaxation and search for lower electronic states in our DFT code, 4 runs (170 atoms): 24 to 34 s each on one H100.", "HSE06 in our DFT code: both charges' relaxations, the points of both curves, and the searches for lower electronic states (170 atoms): 206 s on one H100.", "HSE06 relaxation of the perfect supercell, and band edges in the primitive cell, in our DFT code (170 atoms): 19 s on one H200.", "HSE06 electron–phonon couplings with the band edges in our DFT code (170 atoms): 167 s on one H100.", "DD-r²SCAN in our DFT code: both charges' relaxations, the points of both curves, and the searches for lower electronic states (170 atoms): 279 s on one H100.", "DD-r²SCAN relaxation of the perfect supercell, and band edges in the primitive cell, in our DFT code (170 atoms): 17 s on one H200.", "HISS in our DFT code: both charges' relaxations, the points of both curves, and the searches for lower electronic states (170 atoms): 343 s on one H100.", "HISS relaxation of the perfect supercell, and band edges in the primitive cell, in our DFT code (170 atoms): 51 s on one H200.", "r²SCAN in our DFT code: both charges' relaxations, the points of both curves, and the searches for lower electronic states (170 atoms): 871 s on 32 vCPUs (Intel Xeon 6975P-C).", "r²SCAN relaxation of the perfect supercell, and band edges in the primitive cell, in our DFT code (170 atoms): 20 s on 32 vCPUs (AMD EPYC)."]}